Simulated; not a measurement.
{"formula": "PdPtAuIn", "space_group": "Pmmm", "property": "optical response and colour of a metal", "method": {"name": "r²SCAN", "program": "dft", "known_error": "In our tests on 21 metals, its reflectance near 633 nm missed the measured one by 4 percentage points in the median, but by 19 to 28 in copper, TiN and AuAl₂, and in an earlier test by 38 in VN."}, "notes": ["The spectrum is that of independent particles, without local fields or spin–orbit coupling. The free electrons' damping isn't calculated, but taken as 0.1 eV. The transitions between bands are smeared by 0.1 eV, and their lifetimes, which would smooth peaks and dips, are left out.", "A reflectance is a flat surface's at normal incidence, and the colour is that of its mirror reflection in daylight. They and ε are means over polarisations. The film is free-standing and has that mean ε, and the sunlight is AM1.5G. The sphere is far smaller than the wavelength, and a value for a range is a mean over photon energy.", "r²SCAN puts the filled d bands of Au too high, so any transitions from them begin too low, in a true metal by some tenths of an eV.", "The lowest plasmon is taken as the first energy at which ε₁ rises through zero with an ε₂ under 2, or under 5 if that zero is sharp."], "structure": {"cell": {"a": 3.884, "b": 4.135, "c": 4.154}, "sites": [["Pd", "1a", 0, 0, 0], ["Pt", "1g", 0, 0.5, 0.5], ["Au", "1f", 0.5, 0.5, 0], ["In", "1d", 0.5, 0, 0.5]], "relaxed_in": "r²SCAN", "starting_structure": "a calculated one from the Alexandria database"}, "values": {"unscreened_plasma_energy_of_free_electrons_eV": 3.84, "least_unscreened_plasma_energy_over_polarisations_eV": 3.28, "polarisation_of_plasmon_and_onset": "along a", "lowest_plasmon_eV": null, "interband_onset_eV": null, "reflectance_percent": {"450 nm": 54, "550 nm": 62, "633 nm": 64, "650 nm": 65}, "permittivity_at_633_nm": {"ε1": -9.0, "ε2": 25}, "interband_ε2": {"0.5 eV": 22, "0.75 eV": 36, "1 eV": 60, "1.25 eV": 52, "1.5 eV": 39, "2 eV": 24, "3 eV": 11, "5 eV": 6.4}, "plasmonic_quality_−ε1/ε2_at_633_nm": 0.36, "colour_CIELAB": {"L*": 83, "a*": -1, "b*": 7, "C*": 7}, "sunlight_absorbed_by_an_opaque_piece_percent": 37, "daylight_through_a_10_nm_film_percent": 21, "width_of_hyperbolic_range_eV": 0.0, "absorption_of_a_small_sphere_in_water_um2_per_um3": {"400 to 700 nm": 17, "700 to 1350 nm": 3.3}, "mean_interband_ε2_from_800_to_2500_nm": 44}, "ground_state": {"method": "r²SCAN", "program": "dft", "energy_above_hull_meV_per_atom": 0, "magnetic_order": "none"}, "notes_on_the_results": {"notes": ["The DFT code found the electrons' ground state again for the spectrum, with its own PAW datasets, at the structure that an earlier build had relaxed. The spectrum's ε₁ includes, at each photon energy, the part from the empty bands above those that are summed, and from the atoms' cores where their datasets allow that.", "The free electrons' plasma energy is 3.84 eV (4.5 along a, 3.6 along b and 3.3 along c). The plasmon is given for light polarised along a, where the crystal conducts best. That polarisation's ε₁ first rises through zero at 0.57 eV, but with an ε₂ of 39 that is too damped to count as a plasmon. That polarisation has no plasmon up to 24 eV.", "Up to 8 eV, the mean ε₂ of the transitions between bands has a local peak of 61 at 1.1 eV. For light polarised along a, the ε₂ of the transitions between bands is already over 1 at 0.3 eV, the lowest energy that is looked at, so no onset is given.", "At 633 nm, by axis, ε is −16 + 26i along a, −3.0 + 23i along b and −8.2 + 26i along c. Depending on the polarisation, it reflects 71% along a, 58% along b and 64% along c, a contrast of 12 points by the unrounded values.", "The absorption of a small sphere of it in water has no strong, clear peak between 0.5 and 5 eV, but rises to 64 μm² per μm³ by 5 eV. The sphere's plasmon needs ε₁ near −3.5 and a small ε₂.", "From 4.57 eV to 5.48 eV, ε₁ is negative for one polarisation and positive for another, and that is the widest of several such stretches. But to count as hyperbolic it has to be larger in size than ε₂ in both, and no such range is 0.05 eV wide. Within that stretch it comes nearest at 5.12 eV, where ε is −0.66 + 6.0i along a, 0.76 + 6.7i along b and −0.03 + 5.9i along c."]}, "run_times": {"this_property": ["r²SCAN single point with independent-particle optics (4 atoms, 896 k-points, 33 empty bands, k·p interpolation between 448 of the k-points): 32 s on 16 vCPUs (Intel Xeon)."]}}